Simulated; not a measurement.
{"formula": "ZnMoO4", "space_group": "C2/m", "property": "band gap under pressure", "method": {"name": "r²SCAN, from cells of slightly less and more volume with the shape and atoms relaxed, at 0 K", "program": "dft", "known_error": "In our tests of r²SCAN on nine mostly stiff crystals without moments, the gap's dE/d ln V was on average 1.0 eV from the measured one and its dE/dP 7 meV per GPa, though a soft crystal's error per GPa can be many times that."}, "notes": ["The remaining notes are on the crystal's structure and ground state.", "In a wide-gap oxide of Ti, V, Nb, Ta, Mo or W, the gap in r²SCAN is typically 0 to 15% below the measured edge of absorption, by our tests."], "caution": "Some of these results are doubtful; see the notes after them.", "values": {"gap_slope_with_pressure_meV_per_GPa": null, "gap_slope_with_log_volume_eV": null, "least_direct_gap_slope_with_log_volume_eV": null, "hydrostatic_bulk_modulus_GPa": 104}, "structure": {"cell": {"a": 10.301, "b": 9.296, "c": 7.025, "beta": 107.1}, "sites": [["Zn", "4g", 0, 0.1811, 0], ["Zn", "4i", 0.2025, 0, 0.3574], ["Mo", "4h", 0, 0.2496, 0.5], ["Mo", "4i", 0.2695, 0, 0.904], ["O", "4i", 0.141, 0, 0.0393], ["O", "4i", 0.1982, 0, 0.6435], ["O", "8j", 0.0414, 0.1526, 0.3026], ["O", "8j", 0.1347, 0.3444, 0.029], ["O", "8j", 0.1418, 0.3553, 0.6091]], "relaxed_in": "r²SCAN", "starting_structure": "a guess, made by putting other elements into another crystal's structure, and relaxing or resizing it with learned potentials"}, "ground_state": {"method": "r²SCAN", "program": "dft", "energy_above_hull_meV_per_atom": 14, "band_gap_eV": 3.83, "magnetic_order": "none"}, "notes_on_the_results": {"notes": ["With 2% less and more volume (steps of 0.02 in ln V), and the shape and atoms relaxed, the pressure changes by +2.19 and −1.98 GPa, which is a bulk modulus of 104 GPa. Each 1% of volume changes a by 0.32%, b by 0.44% and c by 0.14%, and the angles too.", "The r²SCAN gap changes by −58 meV when squeezed and by +26 meV when stretched. Those make no single slope. The squeezed side alone gives a dE/d ln V of 2.90 eV and the stretched side 1.30, and neither counts as a result.", "The least direct gap changes by −65 meV when squeezed and by +55 meV when stretched. Those make no single slope. The squeezed side alone gives a dE/d ln V of 3.25 eV and the stretched side 2.74, and neither counts as a result.", "Its elastic constants didn't settle whether the structure is mechanically stable, and these results are for it with its symmetry kept.", "The remaining notes are on the crystal's structure and ground state.", "The crystal lies 14 meV per atom above another structure of this formula, one from the Materials Project in space group P2/c.", "Another structure of this formula, a measured one (COD 1528282) in space group P-1, lies 13 meV per atom below the crystal."]}, "run_times": {"this_property": ["r²SCAN relaxation in a fixed cell, 7 runs (24 atoms, 120 k-points): from 18 s (3 steps) to 27 s (6 steps) on 16 vCPUs (AMD EPYC), summing to 2.9 min.", "r²SCAN single point with band energies, 3 runs (24 atoms, 36 k-points): from 8 s (bands at 43 k-points) to 9 s (bands at 47 k-points) on 16 vCPUs (AMD EPYC), summing to 26 s.", "Together these used 53 vCPU-minutes."]}}